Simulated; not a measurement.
{"formula": "LiRa2AtO6", "space_group": "Fm-3m", "property": "refractive index and optical absorption", "method": {"name": "r²SCAN by independent particles, moved to HSE06's gap, without excitons, local fields, phonons or spin–orbit coupling", "program": "dft", "known_error": "In our tests on 54 crystals with direct gaps over 1.2 eV, it missed the refractive index measured below the gap by 3% on average, while Abbe numbers were about a quarter too high, and absorption near the edge was often only half the measured."}, "notes": ["If p, d or f levels of At form a band edge, spin–orbit coupling mixes them, which can brighten a weak or forbidden transition, though not one that parity forbids.", "The onsets share the error of HSE06's gap. In our tests on 150 semiconductors to which it gave 1 to 4 eV, HSE06 missed the measured gap by 0.3 eV on average, and was up to about 1 eV too narrow in ionic ones.", "The remaining notes are on the crystal's structure and ground state.", "Nearly all the compounds of At and Ra from which the hull is built are copies of like elements' compounds, so a missing competing phase is likelier than usual.", "Spin–orbit coupling, left out unless a result names it, is strong in At. In our r²SCAN tests it raised four astatides' formation energies by 0.2 eV per At atom, lowered KAtF₄'s by as much, and narrowed the astatides' gaps by up to 0.9 eV.", "The gap in r²SCAN is typically 20 to 30% too narrow, by our tests."], "caution": "Some of these results are doubtful; see the notes after them.", "values": {"refractive_index_at_long_wavelengths": 2.01, "electronic_permittivity": 4.02, "refractive_index_at_589_nm": 2.09, "abbe_number": null, "onset_of_direct_absorption_at_1_per_μm_eV": 2.83, "onset_above_band_gap_eV": 0.48, "onset_of_direct_absorption_at_10_per_μm_eV": 3.32, "direct_absorption_at_589_nm_per_μm": 0, "efficiency_of_an_ideal_solar_cell_0.5_μm_thick_by_direct_absorption_percent": 6.9}, "structure": {"cell": {"a": 8.505}, "sites": [["Li", "4a", 0, 0, 0], ["Ra", "8c", 0.25, 0.25, 0.25], ["At", "4b", 0.5, 0.5, 0.5], ["O", "24e", 0.2647, 0, 0]], "relaxed_in": "r²SCAN", "starting_structure": "a guess, made by putting other elements into another crystal's structure, with its cell estimated from like compounds, by learned potentials and a fit to DFT's volumes"}, "ground_state": {"method": "r²SCAN", "program": "dft", "energy_above_hull_meV_per_atom": 0, "magnetic_order": "none"}, "notes_on_the_results": {"notes": ["Every transition is moved up by 1.06 eV, which makes the least direct gap 2.35 eV, as in HSE06. That is also its band gap.", "The transition across r²SCAN's least direct gap, at Γ, is forbidden or nearly so: its Kane energy 2|p|²/m is under 0.01 eV. The first transition at that point whose mean Kane energy is 1 eV or more lies 0.49 eV higher.", "Direct absorption that is under 1 per μm, but can still matter in a thick piece, begins at the least direct gap of 2.35 eV.", "Up to 9 eV, the mean ε₂, smoothed by 0.1 eV, has peaks of 1.7 at 3.9 eV and 6.4 at 8.5 eV.", "The index rises by 0.0973 from 656 to 486 nm, for an Abbe number of 11.2, which doesn't count, since the crystal absorbs at or near those wavelengths.", "Sunlight (AM1.5G) offers 8.2 mA/cm² above the band gap of 2.35 eV, of which a film 500 nm thick on a mirror, with no reflection at its front, absorbs 3.7. With only the radiative loss of a perfect absorber with that gap, a film's efficiency would be 6.9%."]}, "run_times": {"this_property": ["HSE06 single point with band energies (10 atoms, 5×5×5 k-mesh, bands at 3 k-points): 39 s on 16 vCPUs (Intel Xeon).", "r²SCAN single point with independent-particle optics, 2 runs (10 atoms, 5×5×5 k-mesh): 7 s (1 k-point for the optics, 24 empty bands) and 34 s (43 empty bands, k·p interpolation between the k-points) on 4 vCPUs (AMD EPYC).", "Together these used 13 vCPU-minutes."]}}